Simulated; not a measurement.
{"formula": "Ba7Sn(BO3)6", "space_group": "R-3", "property": "band gap", "method": {"name": "HSE06, without phonons or spin–orbit coupling, but for the values that name the coupling", "program": "dft"}, "notes": ["HSE06's band edges were sought on its k-mesh, at points where the ground state's bands lie at or near their edges, and where its own levels pointed to a narrower gap. So a place that symmetry doesn't fix is usually taken from those bands, and is only rough.", "The change that spin–orbit coupling makes to the gap is from HSE06 made self-consistent with it.", "Coordinates of k are in the reciprocal axes of the conventional cell."], "values": {"band_gap_eV": 5.43, "gap_type": "indirect", "valence_top_at": "near k = (0.27, 0.4, 0.07)", "conduction_bottom_at": "Γ", "least_direct_gap_eV": 5.5, "least_direct_gap_at": "Γ", "band_gap_with_spin_orbit_eV": 5.43, "least_direct_gap_with_spin_orbit_eV": 5.5}, "structure": {"cell": {"a": 13.11, "c": 9.603}, "sites": [["Ba", "3a", 0, 0, 0], ["Ba", "18f", 0.0357, 0.4665, 0.3037], ["Sn", "3b", 0, 0, 0.5], ["B", "18f", 0.0571, 0.1913, 0.2518], ["O", "18f", 0.0067, 0.2537, 0.2021], ["O", "18f", 0.0315, 0.1494, 0.3907], ["O", "18f", 0.0383, 0.866, 0.1755]], "relaxed_in": "r²SCAN", "starting_structure": "a measured one from the Crystallography Open Database"}, "ground_state": {"method": "r²SCAN", "program": "dft", "energy_above_hull_meV_per_atom": 0, "band_gap_eV": 4.32, "band_gap_with_spin_orbit_eV": 4.32, "magnetic_order": "none"}, "notes_on_the_results": {"on_the_method": {"known_error": "In our tests on crystals other than halides to which it gave 4 to 6 eV, HSE06 missed 14 measured band gaps by 0.4 eV on average, nearly always too narrow, and 28 edges of absorption by as much, either way."}}, "run_times": {"this_property": ["HSE06 single point with band energies, 2 runs (32 atoms, bands at 1 k-point): 21 s (2×2×2 k-mesh) and 44 s (3×3×3 k-mesh) on 16 vCPUs (AMD EPYC).", "HSE06+SOC single point with band energies (32 atoms, 2×2×2 k-mesh, bands at 1 k-point): 78 s on 32 vCPUs (AMD EPYC).", "Together these used 59 vCPU-minutes."]}}